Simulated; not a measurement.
{"property": "migration barrier of a dopant or an impurity", "host": "AlAs", "host_structure": "zinc-blende", "guest": "Cl", "defect": "interstitial Cl", "charge": -1, "unpaired_electrons": 0, "choice_of_charge": "A rough first look in r²SCAN tried the charges +1 and −1. This one was taken as the lowest of those over part of the gap. It needn't be the stable one at a given Fermi level.", "definition": "The highest point of the lowest path that was found on which the guest can travel without end in at least one direction, counted from the defect's lowest form (a form is a relaxed local minimum), at a fixed charge and spin. As for diffusion in equilibrium, the path needn't pass through that form, though a guest that starts there has to get out of it first. The guest may take a host atom's site while that atom stays beside it (within 3.3 Å for the lowest form, unless the path has a lower one, and about 4.7 Å on the way, or 0.3 Å more in the larger cell). It leaves out the energy to form the defect, and any trapping at others.", "method": "Plane-wave PAW DFT in our DFT code, on the host's r²SCAN lattice, with the supercell fixed and all atoms free. Forms were relaxed from many starts and joined by climbing-image elastic bands, in r²SCAN at 420 eV, in 64 sites with 2×2×2 k-points. The search then went on from its low forms and hops in 216 sites with one mean-value k-point. In all it took 43 relaxations and 18 bands in r²SCAN. r²SCAN's barrier is from single points on the deciding structures, at 520 eV with 2×2×2 k-points. HSE06's adds to each of those the change from r²SCAN to HSE06 in the 64-site cell, where both relaxed the forms and the bands. HSE06 had no search of its own. The barrier has no spin polarisation. Single points at 420 eV, with the searches' k-points, then tested the lowest form and the highest saddle against r²SCAN's triplet and, if that lay under 2.5 eV above, against a start with opposite spins. Warnings about magnetism can come from those. A charged cell has a uniform background, and no correction, which would nearly cancel in a barrier. There is no zero-point, thermal, spin–orbit or added dispersion term.", "known_errors": "Against measured barriers of interstitials, r²SCAN missed 13 in covalent semiconductors, mostly silicon, by 0.11 eV on average (at worst 0.75 too low); 5 of H, Li and He in TiO₂, SnO₂ and In₂O₃ by 0.42 eV on average (at worst 1.15 too low); and 10 loosely measured ones, most in nitrides, by 0.43 eV on average (at worst 1.15 too low). HSE06 did about as well. None was of a halogen or in HfO₂, ZrO₂ or Al₂O₃, and a measured barrier can include trapping or be along a harder direction. The search can miss a lower form or path. A second one, with other random starts and twice the effort, moved 3 of 97 barriers by over 0.1 eV. VASP, on the same structures, came within 0.02 eV of 18 r²SCAN barriers of closed-shell defects in hosts with a gap, on average, and 0.11 at worst.", "doubts": ["Some of these results are doubtful; see the notes after them."], "migration_barrier_eV": {"r2SCAN": 1.24, "HSE06": null}, "r2SCAN_barrier_is_for_travel": "in all three dimensions", "why_null": {"HSE06": "In the smaller cell the highest point of its hop was an end that had to be held in place, so HSE06's change wasn't taken at a saddle."}, "directions": {"about": "These are r²SCAN's as relaxed, and those by extent count from form A. Directions and planes are in the conventional cell, and stand for their equivalents, which together may span more dimensions than one path does. All but the lowest had a lighter search, and so are upper bounds.", "r2SCAN_barriers_by_extent_of_travel_eV": {"in all three dimensions": 1.24}}, "path": {"about": "Structures and energies here are r²SCAN's as relaxed, before the final single points, and energies count from form A. A letter stands for all of a form's copies by symmetry, and a hop may be taken either way. Up to five of the lowest forms are listed, with those on the path. Other atoms than those named may lie well off their sites.", "forms": {"A": {"r2SCAN_energy_eV": 0.0, "is": "Cl between the sites. Nearest to the guest are 4 Al at 2.42 Å and 6 As at 3.00 Å."}, "B": {"r2SCAN_energy_eV": 1.21, "is": "Cl between the sites, with a displaced As atom 2.9 Å from it. Nearest to the guest are 1 Al at 2.14 Å and 1 Al at 2.51 Å."}}, "hops": [{"hop": 1, "between": ["B", "A"], "largest_moves": "Cl by 2.9 Å and As by 1.5 Å", "r2SCAN_energies_along_it_eV": [1.21, 1.24, 1.22, 1.2, 1.14, 0.5, 0.0], "is_the_highest": true}], "a_sequence_of_hops_that_repeats": [1, 1], "at_the_highest_saddle": "Nearest to the guest are 1 Al at 2.10 Å."}, "r2SCAN_as_relaxed_by_sites_in_the_supercell_eV": {"64": 1.64, "216": 1.24}, "structures": {"about": "The cells are the host's r²SCAN ones. The atoms are those within 4.5 Å of the guest, in Å from it, as r²SCAN relaxed them. The saddle needn't lie beside the lowest form.", "space_group": "F-43m (216)", "conventional_cell_ang": [[5.678, 0.0, 0.0], [0.0, 5.678, 0.0], [0.0, 0.0, 5.678]], "supercell_ang": [[0.0, 0.0, 17.034], [17.034, 0.0, 0.0], [0.0, 17.034, 0.0]], "lowest_form": ["Cl 0.00 0.00 0.00", "Al 1.39 1.40 -1.39", "Al -1.40 -1.39 -1.40", "Al 1.39 -1.40 1.40", "Al -1.40 1.40 1.40", "As 0.00 -3.00 0.00", "As 3.00 0.00 0.00", "As 0.00 0.00 -3.00", "As -3.00 0.00 0.00", "As 0.00 0.00 3.00", "As 0.00 3.00 0.00"], "highest_saddle": ["Cl 0.00 0.00 0.00", "Al -1.05 -1.48 1.05", "As 1.80 1.22 -1.80", "Al 2.33 1.84 0.47", "Al -0.47 1.84 -2.33", "As -2.26 0.25 2.26", "Al 2.37 -1.04 -2.37", "As 0.76 -2.66 2.15", "As -2.15 -2.66 -0.77", "As 0.81 3.09 2.00", "As -2.00 3.09 -0.81", "Al -0.63 1.68 3.44", "Al -3.44 1.68 0.63", "As 3.59 0.32 1.99", "As -1.99 0.32 -3.59", "Al 2.19 -1.11 3.44", "Al -3.44 -1.11 -2.19", "As 3.61 -2.52 -0.81", "As 0.81 -2.52 -3.61"]}, "notes_on_the_results": {"doubts": ["r²SCAN's barrier changed by -0.40 eV from the smaller supercell to the larger, so it may not be converged in the cell's size."]}, "warnings_in_any_run_including_those_set_aside": {"cutoff_below_recommended": "The cutoff of 420 eV is below the recommended 500 eV.", "neb_end_point": "The first end point has a residual force of 0.356 eV/Å, so the barrier from this end point is underestimated.", "lost_moment": "An atom or the cell lost its initial magnetic moment.", "barrier_in_doubt": "The path is highest at an end point, so it has no barrier, to the accuracy of force_tolerance."}, "run_times": ["a first look at one charge, with several r²SCAN relaxations side by side, in our DFT code (65 atoms): 650 s on 16 vCPUs (AMD EPYC).", "a stretch of the search, which is many r²SCAN relaxations and elastic bands, in our DFT code, 2 runs (65 to 217 atoms): 4,928 to 5,699 s each on 16 vCPUs (AMD EPYC).", "r²SCAN single point, in our DFT code, 2 runs (65 atoms): 49 to 52 s each on 16 vCPUs (AMD EPYC).", "r²SCAN single point, at the higher cutoff and on the finer mesh, in our DFT code, 2 runs (217 atoms): 340 to 392 s each on 16 vCPUs (AMD EPYC).", "relaxations in r²SCAN and then in HSE06, in our DFT code (65 atoms): 221 s on 16 vCPUs (AMD EPYC).", "elastic bands in r²SCAN and then in HSE06, with their ends' relaxations, in our DFT code (65 atoms): 1,319 s on 16 vCPUs (AMD EPYC).", "HSE06 single point, in our DFT code (65 atoms): 167 s on 16 vCPUs (AMD EPYC).", "r²SCAN single points that test a closed shell against spin-polarised states, in our DFT code (217 atoms): 721 s on 16 vCPUs (AMD EPYC).", "r²SCAN and HSE06 single points that test a closed shell against spin-polarised states, in our DFT code, 2 runs (65 atoms): 942 to 1,121 s each on 16 vCPUs (AMD EPYC)."]}